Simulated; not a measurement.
{"formula": "Rb3LiV2Cl9", "space_group": "C2/m", "property": "band gap", "method": {"name": "HSE06, without phonons or spin–orbit coupling", "program": "dft", "known_error": "In our tests on 44 magnetic insulators of 3d metals, HSE06 missed the measured gap, mostly an edge of absorption, by 0.7 eV on average, and was usually too wide."}, "notes": ["Whether the gap is direct is judged in the zone of the magnetic cell, which is twice as large as the crystal's primitive cell and folds its bands.", "HSE06 can hold up moments and open a false gap in a compound that is really a metal, as many with one d electron or a mixed valence are.", "The remaining notes are on the crystal's structure and ground state.", "r²SCAN+U+rVV10 can choose the wrong magnetic order, or give one to a crystal that really has none.", "With a U, an order of the d orbitals can distort a crystal far more than it really does."], "caution": "Some of these results are doubtful; see the notes after them.", "structure": {"cell": {"a": 12.13, "b": 6.944, "c": 8.565, "beta": 90.64}, "sites": [["Rb", "2a", 0, 0, 0], ["Rb", "4i", 0.3335, 0, 0.6577], ["Li", "2c", 0, 0, 0.5], ["V", "4i", 0.3333, 0, 0.1704], ["Cl", "2b", 0, 0.5, 0], ["Cl", "4e", 0.25, 0.25, 0], ["Cl", "4i", 0.1693, 0, 0.3266], ["Cl", "8j", 0.0851, 0.2546, 0.6735]], "relaxed_in": "r²SCAN+U+rVV10 (U = 1 eV on V)", "starting_structure": "a calculated one from the Alexandria database"}, "values": {"band_gap_eV": 0.51, "gap_type": "indirect, but nearly direct", "least_direct_gap_eV": 0.53, "sizes_of_the_largest_moments_within_atomic_spheres_μB": {"V": 2.36}}, "ground_state": {"method": "r²SCAN+U+rVV10", "program": "dft", "energy_above_hull_meV_per_atom": 28, "band_gap_eV": 0.0, "magnetic_order": "antiferromagnetic"}, "notes_on_the_results": {"notes": ["HSE06's state is the lower of two that were found with the d or f orbitals filled differently, by 2 meV per atom.", "The structure was relaxed as a metal's, since r²SCAN+U+rVV10 leaves it no gap.", "The remaining notes are on the crystal's structure and ground state.", "The crystal's relaxation began in space group P-3m1 with 15 atoms in the primitive cell, and didn't keep that symmetry.", "The ground state's Fermi level lies about 0.1 eV below a gap of about 1.7 eV, with 2 holes between them for every 30 atoms.", "The crystal comes out as a metal with its U, which suits insulators: a U favours moments, and an order of charges or orbitals that would open a gap can be missed."]}, "run_times": {"this_property": ["HSE06 single point with band energies, 3 runs (30 atoms, 16 k-points, spin-polarised): from 68 s (bands at 5 k-points) to 3.8 min (bands at 14 k-points) on 32 vCPUs, summing to 6.5 min.", "PBEsol+U single point, 2 runs (30 atoms, 9 k-points, spin-polarised): 27 to 66 s each on 4 vCPUs (Intel Xeon).", "PBEsol+U search for the lowest filling of the orbitals (30 atoms, 9 k-points, spin-polarised, light settings): 10 min on 4 vCPUs (Intel Xeon).", "Together these used 4.3 vCPU-hours."]}}